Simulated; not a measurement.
{"formula": "CaSn2P2", "space_group": "R-3m", "property": "band gap", "method": {"name": "HSE06, without phonons or spin–orbit coupling, but for the values that name the coupling", "program": "dft", "known_error": "In our tests HSE06 closed several narrow gaps, of up to 0.3 eV, and an optical one of 0.75 eV. A zero can also be false where the real crystal has a lower symmetry."}, "structure": {"cell": {"a": 4.042, "c": 25.676}, "sites": [["Ca", "3a", 0, 0, 0], ["Sn", "6c", 0, 0, 0.212], ["P", "6c", 0, 0, 0.4027]], "relaxed_in": "r²SCAN+rVV10", "starting_structure": "a calculated one from the Alexandria database"}, "values": {"band_gap_eV": 0.0, "band_gap_with_spin_orbit_eV": 0.0}, "ground_state": {"method": "r²SCAN+rVV10", "program": "dft", "energy_above_hull_meV_per_atom": 0, "band_gap_eV": 0.0, "band_gap_with_spin_orbit_eV": 0.0, "magnetic_order": "none"}, "notes_on_the_results": {"notes": ["The valence and conduction bands overlap, by at least 0.30 eV.", "When HSE06 is made self-consistent with spin–orbit coupling, any gap is still under 0.05 eV."]}, "run_times": {"this_property": ["HSE06 single point with band energies (5 atoms, 196 k-points, bands at 3 k-points): 17 s on 16 vCPUs (AMD EPYC).", "HSE06+SOC single point with band energies (5 atoms, 196 k-points, bands at 1 k-point): 92 s on 16 vCPUs (AMD EPYC).", "Together these used 29 vCPU-minutes."]}}